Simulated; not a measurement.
{"material": "AlN with Ca on 4.17% of the cation sites and V on 2.08% of the cation sites, stress-free", "wanted": "its permittivity, stiffness and piezoelectric constants", "series": ["AlN with 2 X on cation sites and 1 V on cation sites, in a cell of 48 formula units, stress-free: the element X changes", "AlN with 2 Ca on cation sites and 1 X on cation sites, in a cell of 48 formula units, stress-free: the element X changes", "AlN with 2n Ca on cation sites and n V on cation sites, in a cell of 48 formula units, stress-free: the number n changes"], "method": "Plane-wave PAW DFT in our DFT code, at 0 K, in a neutral periodic cell of 48 formula units, Al45Ca2VN48, with a smooth cutoff centred at 570 eV (510 in HSE06). Structures were searched with the learned potential PET-MAD, and relaxed on the forces of r²SCAN+rVV10. The cations are in one fixed quasi-random arrangement. The cell's a and c are relaxed, and it keeps its hexagonal shape. Values in r²SCAN, PBEsol, LDA and HSE06 are each relaxed again in that functional, on its own lattice. Gaps are between the last filled and the first empty level on four k-points that include Γ, after a search for lower electronic states. Optical permittivities and Born charges are by perturbation theory, on k-points that our DFT code refines. The ions' harmonic response, the stiffness and the Berry phases are by finite differences on the k-point (¼, ¼, ¼), and in HSE06 on those four points.", "definitions": "Permittivities are relative and at fixed strain, stiffnesses are at fixed field, and piezoelectric constants are the proper ones. All are those of one domain, with no part from moving walls, hopping defects or a change of phase. Axis 3 is c, from a cation to the anion that it bonds along c, and the tensors are averaged about it. d33f = e33/C33 and e31f = e31 − e33·C13/C33 are a clamped film's, kt² = e33²/(e33² + ε₀·ε33·C33), and the sound speed is the longitudinal one at open circuit. The effective polar frequency is that at which one vibration with all the Born charges' strength would give the ions' part of the permittivity. The shifts are means along axis 3, for a field or a strain along it, and linearity is tested only there. Coordinations are Hoppe's effective ones.", "known_errors": ["Mean errors of r²SCAN+rVV10 against measurements at room temperature, with marks that were set beforehand: undoped wurtzites' stiffness, 5% on 15 values (mark 10%); undoped wurtzites' piezoelectric constants, 17% on 6 values (mark 20%); undoped wurtzites' static permittivity, 8% on 5 values (mark 15%); AlScN's stiffness, 5% on 14 values (mark 10%) and 8% on 6 changes with doping (mark 50%); AlScN's piezoelectric constants e, 10% on 11 values (mark 20%) and 22% on 2 changes with doping (mark 50%); AlScN's piezoelectric constants d, 13% on 7 values (mark 30%); d33 in wurtzite alloys other than AlScN, 57% on 4 values (mark 30%), which misses; their gain in d33, 37% on 6 changes with doping (mark 50%); AlN alloys' coupling, 36% on 7 values (mark 30%) and 65% on 2 changes with doping (mark 50%), which misses; AlN alloys' sound speed, 6% on 5 values (mark 7%) and 20% on 3 changes with doping (mark 50%); AlN alloys' static permittivity, 19% on 8 values (mark 20%); wurtzites' optical permittivity, 12% on 11 values (mark 10%) and 37% on 5 changes with doping (mark 50%), which misses.", "For AlN and its alloys alone, the sizes were off by these amounts: static permittivity −35 to +15% (9 values); constants e −13 to +24% (14 values); constants d −22 to +28% (9 values); coupling −4 to +94% (7 values); stiffness −16 to +14% (19 values); optical permittivity −6 to −3% (3 values).", "Most alloys' measured values are films' or resonators', and laboratories differ by up to about half, so that error may not all be the method's. Strained films, GaN's piezoelectric constants and hosts other than AlN, GaN and ZnO weren't checked against measurements.", "Against denser k-meshes, in three alloys, the semilocal permittivities, stiffnesses and e33 moved by 0.2% at most, and the shears' e by under 2%.", "In 8 polar cells VASP, along our DFT code's patterns of shifts, differed on average by 12.6% in the ions' part of ε33, 1.2% in e33 and 0.3% in C33.", "In 12 nitride alloys, the standard deviation between two or three quasi-random arrangements was 0 to 8% in e33, 1 to 12% in d33f and 0 to 5% in ε33."], "phases": {"wurtzite": {"static_permittivity_33": {"r²SCAN+rVV10": 10.0, "r²SCAN": 10.02, "PBEsol": 10.76, "LDA": 10.49, "HSE06": 9.94}, "static_permittivity_11": {"r²SCAN+rVV10": 8.37, "r²SCAN": 8.39, "PBEsol": 8.94, "LDA": 8.73, "HSE06": 8.3}, "optical_permittivity_33": {"r²SCAN+rVV10": 4.68, "r²SCAN": 4.66, "PBEsol": 5.13, "LDA": 5.04, "HSE06": 4.51}, "optical_permittivity_11": {"r²SCAN+rVV10": 4.45, "r²SCAN": 4.43, "PBEsol": 4.85, "LDA": 4.76, "HSE06": 4.31}, "e33_C_per_m2": {"r²SCAN+rVV10": 1.54, "r²SCAN": 1.49, "PBEsol": 1.62, "LDA": 1.69, "HSE06": 1.55}, "e31_C_per_m2": {"r²SCAN+rVV10": -0.58, "r²SCAN": -0.55, "PBEsol": -0.61, "LDA": -0.64, "HSE06": -0.57}, "e15_C_per_m2": {"r²SCAN+rVV10": -0.31, "r²SCAN": -0.3, "PBEsol": -0.34, "LDA": -0.36, "HSE06": -0.31}, "d33_pm_per_V": {"r²SCAN+rVV10": 6.1, "r²SCAN": 5.9, "PBEsol": 7.2, "LDA": 7.2, "HSE06": 6.2}, "d31_pm_per_V": {"r²SCAN+rVV10": -2.5, "r²SCAN": -2.4, "PBEsol": -2.9, "LDA": -3.0, "HSE06": -2.5}, "d15_pm_per_V": {"r²SCAN+rVV10": -2.8, "r²SCAN": -2.6, "PBEsol": -3.3, "LDA": -3.4, "HSE06": -2.8}, "d33f_pm_per_V": {"r²SCAN+rVV10": 4.48, "r²SCAN": 4.34, "PBEsol": 5.15, "LDA": 5.13, "HSE06": 4.52}, "e31f_C_per_m2": {"r²SCAN+rVV10": -1.08, "r²SCAN": -1.03, "PBEsol": -1.19, "LDA": -1.25, "HSE06": -1.08}, "thickness_coupling_kt2_percent": {"r²SCAN+rVV10": 7.2, "r²SCAN": 6.8, "PBEsol": 8.1, "LDA": 8.6, "HSE06": 7.4}, "C33_GPa": {"r²SCAN+rVV10": 344, "r²SCAN": 344, "PBEsol": 316, "LDA": 330, "HSE06": 342}, "C11_GPa": {"r²SCAN+rVV10": 374, "r²SCAN": 373, "PBEsol": 347, "LDA": 364, "HSE06": 374}, "C12_GPa": {"r²SCAN+rVV10": 138, "r²SCAN": 136, "PBEsol": 134, "LDA": 142, "HSE06": 138}, "C13_GPa": {"r²SCAN+rVV10": 112, "r²SCAN": 110, "PBEsol": 111, "LDA": 118, "HSE06": 114}, "C44_GPa": {"r²SCAN+rVV10": 112, "r²SCAN": 112, "PBEsol": 102, "LDA": 106, "HSE06": 112}, "sound_speed_along_c_km_per_s": {"r²SCAN+rVV10": 10.63, "r²SCAN": 10.62, "PBEsol": 10.27, "LDA": 10.4, "HSE06": 10.6}, "gap_eV": {"r²SCAN+rVV10": 1.48, "r²SCAN": 1.48, "PBEsol": 1.27, "LDA": 1.25, "HSE06": 2.66}, "lattice_constants_A": {"r²SCAN+rVV10": [3.134, 5.0], "r²SCAN": [3.138, 5.007], "PBEsol": [3.143, 5.008], "LDA": [3.118, 4.967], "HSE06": [3.135, 4.996]}, "what_explains_them_in_r²SCAN+rVV10": {"c_over_a": 1.595, "mean_u": 0.3826, "least_and_most_buckling_of_a_column_A": [0.39, 0.64], "volume_per_cation_site_A3": 21.27, "density_g_per_cm3": 3.282, "by_element": {"Al": {"coordination": 4.0, "bond_A": 1.892, "bader_charge_e": 2.5, "born_charge_11_33_e": [2.56, 2.71], "shift_against_N_pm_per_MV_per_cm": 0.23, "shift_against_N_pm_per_percent_of_strain": 0.92}, "Ca": {"coordination": 4.0, "bond_A": 2.219, "bader_charge_e": 1.42, "born_charge_11_33_e": [2.16, 2.23], "shift_against_N_pm_per_MV_per_cm": 0.2, "shift_against_N_pm_per_percent_of_strain": 2.44}, "V": {"coordination": 4.0, "bond_A": 1.825, "bader_charge_e": 2.02, "born_charge_11_33_e": [3.02, 3.65], "shift_against_N_pm_per_MV_per_cm": 0.18, "shift_against_N_pm_per_percent_of_strain": 1.28}, "N": {"coordination": 3.9, "bond_A": 1.893, "bader_charge_e": -2.44, "born_charge_11_33_e": [-2.55, -2.71]}}, "largest_shear_stress_that_the_held_shape_leaves_GPa": 0.2, "effective_polar_frequency_11_33_per_cm": [648, 590], "ions'_part_of_the_permittivity_33": {"linear": 5.31, "between fields of ±1 MV/cm": 5.31}, "with_the_ions_clamped": {"e33_C_per_m2": -0.46, "C33_GPa": 449}, "ions'_part_of_e33_C_per_m2": {"linear": 2.0, "between strains of ±0.5%": 2.0}}, "second_code": {"method": "VASP 6.6.1, in r²SCAN+rVV10 at 600 eV on a shifted 2×2×2 k-mesh, from its own forces, stresses and Berry phases at our DFT code's structure, with the ions free only along our DFT code's patterns of shifts", "ions'_part_of_the_permittivity_33": {"our DFT code": 5.31, "VASP": 5.21}, "e33_C_per_m2": {"our DFT code": 1.54, "VASP": 1.57}, "C33_GPa": {"our DFT code": 344, "VASP": 345}}}}, "changes": {"from": "AlN, stress-free", "the wurtzite phase's static permittivity along c": {"r²SCAN+rVV10": 0.85, "r²SCAN": 0.85, "PBEsol": 0.97, "LDA": 0.96, "HSE06": 0.79, "methods_agree_on_the_sign": "yes"}, "the wurtzite phase's e33, in C/m²": {"r²SCAN+rVV10": 0.03, "r²SCAN": 0.03, "PBEsol": 0.03, "LDA": 0.05, "HSE06": 0.02, "methods_agree_on_the_sign": "yes"}, "the wurtzite phase's d33 with its plane clamped, in pm/V": {"r²SCAN+rVV10": 0.56, "r²SCAN": 0.53, "PBEsol": 0.67, "LDA": 0.7, "HSE06": 0.5, "methods_agree_on_the_sign": "yes"}, "the wurtzite phase's thickness coupling kt², in %": {"r²SCAN+rVV10": 0.4, "r²SCAN": 0.4, "PBEsol": 0.5, "LDA": 0.7, "HSE06": 0.3, "methods_agree_on_the_sign": "yes"}, "the wurtzite phase's C33, in GPa": {"r²SCAN+rVV10": -40, "r²SCAN": -40, "PBEsol": -38, "LDA": -41, "HSE06": -39, "methods_agree_on_the_sign": "yes"}}, "r²SCAN+rVV10_structure_of_the_wurtzite_phase": {"cell_A": [[9.402, 0.0, 0.0], [0.0, 10.857, 0.0], [0.0, 0.0, 10.001]], "fractional_positions": {"Al": "0.9987 0.0016 0.0010; 0.1655 0.2514 0.9987; 0.0004 0.1671 0.2502; 0.1642 0.4151 0.2510; 0.9992 0.9995 0.4999; 0.1664 0.2561 0.4989; 0.0003 0.1680 0.7488; 0.1645 0.4185 0.7490; 0.0003 0.4994 0.9983; 0.1654 0.7488 0.0003; 0.0038 0.6630 0.2530; 0.1627 0.9150 0.2486; 0.9976 0.4988 0.5032; 0.1618 0.7495 0.5011; 0.0001 0.6654 0.7489; 0.1624 0.9161 0.7583; 0.3328 0.9993 0.9958; 0.5020 0.2503 0.0059; 0.3313 0.1704 0.2458; 0.4950 0.4145 0.2515; 0.4992 0.2492 0.4954; 0.3329 0.1616 0.7562; 0.3326 0.5001 0.0054; 0.5007 0.7473 0.9947; 0.3284 0.6652 0.2527; 0.5044 0.9195 0.2489; 0.3274 0.5030 0.4982; 0.4985 0.7503 0.5003; 0.3278 0.6692 0.7481; 0.5010 0.9150 0.7567; 0.6683 0.0005 0.9997; 0.8326 0.2493 0.9978; 0.6683 0.1662 0.2508; 0.8401 0.4131 0.2511; 0.6696 0.9977 0.5010; 0.8333 0.2475 0.5004; 0.6652 0.1605 0.7472; 0.8359 0.4178 0.7487; 0.6685 0.5007 0.9994; 0.8343 0.7508 0.9942; 0.8336 0.9225 0.2533; 0.6733 0.4969 0.4981; 0.8395 0.7543 0.5012; 0.6718 0.6695 0.7473; 0.8361 0.9180 0.7502", "Ca": "0.3340 0.0046 0.5015; 0.4997 0.4143 0.7444", "V": "0.6686 0.6674 0.2488", "N": "0.9974 0.0014 0.1897; 0.1627 0.2514 0.1870; 0.0007 0.1669 0.4412; 0.1605 0.4211 0.4389; 0.0004 0.0019 0.6918; 0.1679 0.2503 0.6919; 0.9994 0.1672 0.9396; 0.1673 0.4181 0.9411; 0.9992 0.5003 0.1888; 0.1654 0.7472 0.1895; 0.9961 0.6627 0.4415; 0.1430 0.9044 0.4317; 0.9994 0.4993 0.6927; 0.1621 0.7536 0.6924; 0.9987 0.6661 0.9411; 0.1617 0.9147 0.9490; 0.3337 0.9983 0.1933; 0.5039 0.2491 0.1942; 0.3300 0.1950 0.4262; 0.5027 0.4219 0.4446; 0.3307 0.9937 0.7263; 0.4975 0.2202 0.6784; 0.3343 0.1698 0.9478; 0.5018 0.4187 0.9705; 0.3301 0.5008 0.1967; 0.5051 0.7436 0.1909; 0.3326 0.6704 0.4397; 0.5249 0.9035 0.4309; 0.3084 0.5136 0.6812; 0.5011 0.7485 0.6910; 0.3331 0.6667 0.9418; 0.5039 0.9133 0.9485; 0.6695 0.0008 0.1885; 0.8331 0.2504 0.1890; 0.6688 0.1644 0.4393; 0.8353 0.4131 0.4380; 0.6688 0.9940 0.6925; 0.8314 0.2500 0.6912; 0.6661 0.1662 0.9397; 0.8325 0.4168 0.9417; 0.6707 0.5068 0.1975; 0.8300 0.7486 0.1926; 0.6705 0.6658 0.4293; 0.8343 0.9173 0.4410; 0.6924 0.5144 0.6793; 0.8366 0.7538 0.6902; 0.6686 0.6663 0.9407; 0.8341 0.9163 0.9416"}}, "run_times": ["one phase's search with PET-MAD, and its r²SCAN+rVV10 relaxations in our DFT code, 2 runs (96 atoms): 143 to 289 s each on 8 vCPUs (AMD EPYC, Intel Xeon).", "r²SCAN+rVV10 relaxations and responses to fields and strains, for 1 phase, in our DFT code (96 atoms): 872 s on 16 vCPUs (AMD EPYC 9755).", "the phases relaxed again in r²SCAN, in our DFT code, with steps from PET-MAD (96 atoms): 100 s on 8 vCPUs (AMD EPYC).", "r²SCAN relaxations and responses to fields and strains, for 1 phase, in our DFT code (96 atoms): 471 s on 16 vCPUs (AMD EPYC).", "the phases relaxed again in PBEsol, in our DFT code, with steps from PET-MAD (96 atoms): 95 s on 8 vCPUs (Intel Xeon).", "PBEsol relaxations and responses to fields and strains, for 1 phase, in our DFT code (96 atoms): 315 s on 16 vCPUs (Intel Xeon).", "the phases relaxed again in LDA, in our DFT code, with steps from PET-MAD (96 atoms): 130 s on 8 vCPUs (Intel Xeon).", "LDA relaxations and responses to fields and strains, for 1 phase, in our DFT code (96 atoms): 470 s on 16 vCPUs (AMD EPYC 9755).", "HSE06 relaxations and responses to fields and strains, for 1 phase, in our DFT code (96 atoms): 10,732 s on 16 vCPUs (Intel Xeon)."]}